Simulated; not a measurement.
{"material": "Cd(0001) on PtSi(011) (MnP structure)", "family": "metal films on silicides and a germanide", "design": {"metal": "Cd(0001)", "substrate": "PtSi(011)"}, "interface": "Cd(0001) on PtSi(011) (MnP structure)", "metal_structure": "hcp", "model": "A clean film on a clean face, at 0 K. It is strained to a common cell with at least six of its atoms to a layer, and never to a smaller one or a multiple of that, even where the two lattices match, so it usually meets the face at many different sites. The work of adhesion is the work to part them, or twice the metal's surface energy if that is less. The contact angle follows from it by the Young–Dupré equation.", "method": "r²SCAN+rVV10 with PAW at 450 eV, in the DFT code. The learned potential PET-MAD searched for the face's reconstruction and the film's placing, and DFT relaxed the lowest that it found, with the ceramic's lower half held and the film's outer layers rigid. There is no dipole correction. Each material's crystal and surface energy, and an insulator's band edges, were calculated once beforehand, and aren't among this design's timed runs.", "check_against_measurements": {"summary": "No measurement of wetting was found for these crystals, so the values are unchecked. On insulating oxides and halides, the same method's changes were 0.73 J/m² off, against 0.84 for predicting none.", "properties": {}}, "work_of_adhesion_J_per_m2": 0.92, "work_to_part_J_per_m2": 1.42, "work_to_part_before_sides_relax_J_per_m2": 1.76, "work_to_part_by_PET_MAD_J_per_m2": 1.14, "contact_angle_degrees": 0, "metal_surface_energy_J_per_m2": 0.46, "ceramic_surface_energy_mean_of_both_faces_J_per_m2": 1.5, "first_layer_above_highest_ceramic_atom_angstrom": 2.05, "first_layer_to_nearest_ceramic_atom": {"Cd–Si": {"least_angstrom": 2.62, "mean_angstrom": 2.89}, "Cd–Pt": {"least_angstrom": 2.85, "mean_angstrom": 3.33}}, "in_the_top_angstrom_of_a_cell_of_the_bare_face": "2 Si and 2 Pt", "area_angstrom2": 116.6, "film_principal_strains": [0.0192, -0.0005], "angle_as_laid_between_film_shortest_in_plane_bond_and_face_shortest_repeat_degrees": 8.8, "k_mesh": [3, 2, 1], "crystals": ["PtSi is indexed in Pnma, with a = 5.602 Å, b = 3.598 Å, c = 5.934 Å, as DFT relaxed it. It started from the Crystallography Open Database's entry 2106969, which PET-MAD relaxed first."], "structure_relaxed_by_PET_MAD": {"cell_angstrom": [[5.602, 6.94, 0.0], [-11.204, 6.94, 0.0], [0.0, 0.0, 29.593]], "elements": ["Si", "Si", "Si", "Si", "Si", "Si", "Pt", "Pt", "Pt", "Pt", "Pt", "Pt", "Pt", "Pt", "Pt", "Pt", "Pt", "Pt", "Si", "Si", "Si", "Si", "Si", "Si", "Si", "Si", "Si", "Si", "Si", "Si", "Pt", "Pt", "Pt", "Pt", "Pt", "Pt", "Pt", "Pt", "Pt", "Pt", "Pt", "Pt", "Si", "Si", "Si", "Si", "Si", "Si", "Si", "Si", "Si", "Si", "Si", "Si", "Pt", "Pt", "Pt", "Pt", "Pt", "Pt", "Pt", "Pt", "Pt", "Pt", "Pt", "Pt", "Si", "Si", "Si", "Si", "Si", "Si", "Cd", "Cd", "Cd", "Cd", "Cd", "Cd", "Cd", "Cd", "Cd", "Cd", "Cd", "Cd", "Cd", "Cd", "Cd", "Cd", "Cd", "Cd", "Cd", "Cd", "Cd", "Cd", "Cd", "Cd", "Cd", "Cd", "Cd", "Cd", "Cd", "Cd", "Cd", "Cd", "Cd", "Cd", "Cd", "Cd", "Cd", "Cd", "Cd", "Cd", "Cd", "Cd", "Cd", "Cd", "Cd", "Cd", "Cd", "Cd", "Cd", "Cd", "Cd", "Cd", "Cd", "Cd", "Cd", "Cd", "Cd", "Cd", "Cd", "Cd"], "positions_angstrom": [[-3.781, 9.921, 5.501], [1.821, 2.981, 5.501], [-3.781, 2.981, 5.501], [-10.222, 6.449, 5.5], [0.982, 6.449, 5.5], [-4.62, 6.449, 5.5], [-2.814, 11.982, 6.463], [2.788, 5.042, 6.463], [-2.814, 5.042, 6.463], [-5.586, 8.509, 6.464], [0.016, 1.569, 6.464], [0.016, 8.509, 6.464], [-5.563, 4.416, 6.581], [-5.563, 11.356, 6.581], [0.04, 4.416, 6.581], [-2.838, 7.888, 6.579], [-8.44, 7.888, 6.579], [2.764, 7.888, 6.579], [-1.79, 9.931, 7.358], [-7.392, 9.931, 7.358], [-1.79, 2.991, 7.358], [-6.612, 6.46, 7.358], [4.593, 6.46, 7.358], [-1.009, 6.46, 7.358], [-3.863, 11.59, 8.529], [1.74, 4.65, 8.529], [-3.863, 4.65, 8.529], [-4.541, 8.12, 8.53], [-10.143, 8.12, 8.53], [1.061, 8.12, 8.53], [-8.436, 6.689, 9.333], [2.769, 6.689, 9.333], [-2.833, 6.689, 9.333], [-5.57, 10.158, 9.333], [0.032, 3.218, 9.333], [0.032, 10.158, 9.333], [-5.632, 6.125, 9.615], [-5.63, 13.064, 9.649], [-0.033, 6.117, 9.633], [-2.769, 9.59, 9.621], [-8.371, 9.595, 9.628], [-2.771, 2.658, 9.634], [-7.374, 4.703, 10.451], [-7.356, 11.636, 10.504], [-1.778, 4.7, 10.508], [-1.035, 8.166, 10.483], [-6.628, 8.167, 10.494], [-1.034, 1.232, 10.5], [-9.43, 6.392, 11.632], [1.809, 6.406, 11.631], [-3.793, 6.394, 11.628], [-4.625, 9.859, 11.645], [1.001, 2.919, 11.619], [-4.6, 2.925, 11.621], [-2.772, 8.451, 12.419], [-8.364, 8.46, 12.374], [2.837, 8.471, 12.418], [-5.629, 11.914, 12.548], [-0.025, 4.985, 12.41], [-5.648, 4.995, 12.362], [0.011, 7.838, 12.619], [-5.595, 7.818, 12.658], [0.01, 0.887, 12.654], [-2.826, 11.289, 12.568], [2.812, 4.365, 12.655], [-2.817, 4.368, 12.688], [-7.443, 6.425, 13.513], [3.735, 6.473, 13.554], [-1.784, 6.448, 13.536], [-1.0, 9.935, 13.502], [-6.602, 9.879, 13.569], [-0.962, 2.983, 13.554], [-3.025, 8.095, 15.377], [-1.004, 10.299, 16.112], [-4.11, 10.835, 15.075], [-7.264, 11.036, 16.065], [0.825, 12.514, 14.998], [-2.345, 13.085, 16.11], [-5.299, 13.489, 15.32], [-8.206, 13.994, 16.08], [-11.057, 14.487, 15.546], [-0.277, 15.243, 15.768], [-3.496, 15.754, 15.111], [-6.208, 16.39, 16.14], [-9.134, 16.661, 15.048], [-4.451, 18.659, 15.041], [-7.531, 19.19, 16.098], [-0.801, 8.712, 18.603], [1.179, 11.163, 17.909], [-1.936, 11.511, 18.688], [-4.908, 12.012, 18.019], [2.831, 13.482, 18.714], [-0.087, 13.827, 18.451], [-3.096, 14.36, 18.672], [-6.035, 14.713, 18.551], [-9.079, 15.362, 18.577], [-3.796, 9.27, 18.058], [-1.105, 16.619, 18.693], [-4.1, 17.094, 18.198], [-7.144, 17.611, 18.726], [-7.94, 12.464, 18.708], [-5.259, 19.861, 18.19], [-2.42, 8.135, 21.308], [-0.552, 10.449, 21.308], [-3.54, 10.911, 21.308], [-6.528, 11.374, 21.308], [1.315, 12.762, 21.308], [-1.673, 13.225, 21.308], [-4.661, 13.687, 21.308], [-7.648, 14.15, 21.308], [-10.636, 14.613, 21.308], [0.194, 15.538, 21.308], [-2.793, 16.001, 21.308], [-5.781, 16.463, 21.308], [-8.769, 16.926, 21.308], [-3.914, 18.776, 21.308], [-6.902, 19.239, 21.308], [-0.802, 8.752, 24.093], [1.066, 11.066, 24.093], [-1.922, 11.528, 24.093], [-4.91, 11.991, 24.093], [2.933, 13.379, 24.093], [-0.054, 13.842, 24.093], [-3.042, 14.304, 24.093], [-6.03, 14.767, 24.093], [-9.018, 15.23, 24.093], [-3.789, 9.215, 24.093], [-1.175, 16.618, 24.093], [-4.163, 17.08, 24.093], [-7.151, 17.543, 24.093], [-7.898, 12.454, 24.093], [-5.283, 19.856, 24.093]]}, "structure_relaxed_by_DFT": {"cell_angstrom": [[5.602, 6.94, 0.0], [-11.204, 6.94, 0.0], [0.0, 0.0, 29.593]], "elements": ["Si", "Si", "Si", "Si", "Si", "Si", "Pt", "Pt", "Pt", "Pt", "Pt", "Pt", "Pt", "Pt", "Pt", "Pt", "Pt", "Pt", "Si", "Si", "Si", "Si", "Si", "Si", "Si", "Si", "Si", "Si", "Si", "Si", "Pt", "Pt", "Pt", "Pt", "Pt", "Pt", "Pt", "Pt", "Pt", "Pt", "Pt", "Pt", "Si", "Si", "Si", "Si", "Si", "Si", "Si", "Si", "Si", "Si", "Si", "Si", "Pt", "Pt", "Pt", "Pt", "Pt", "Pt", "Pt", "Pt", "Pt", "Pt", "Pt", "Pt", "Si", "Si", "Si", "Si", "Si", "Si", "Cd", "Cd", "Cd", "Cd", "Cd", "Cd", "Cd", "Cd", "Cd", "Cd", "Cd", "Cd", "Cd", "Cd", "Cd", "Cd", "Cd", "Cd", "Cd", "Cd", "Cd", "Cd", "Cd", "Cd", "Cd", "Cd", "Cd", "Cd", "Cd", "Cd", "Cd", "Cd", "Cd", "Cd", "Cd", "Cd", "Cd", "Cd", "Cd", "Cd", "Cd", "Cd", "Cd", "Cd", "Cd", "Cd", "Cd", "Cd", "Cd", "Cd", "Cd", "Cd", "Cd", "Cd", "Cd", "Cd", "Cd", "Cd", "Cd", "Cd"], "positions_angstrom": [[-3.781, 9.921, 5.501], [1.821, 2.981, 5.501], [-3.781, 2.981, 5.501], [-10.222, 6.449, 5.5], [0.982, 6.449, 5.5], [-4.62, 6.449, 5.5], [-2.814, 11.982, 6.463], [2.788, 5.042, 6.463], [-2.814, 5.042, 6.463], [-5.586, 8.509, 6.464], [0.016, 1.569, 6.464], [0.016, 8.509, 6.464], [-5.563, 4.416, 6.581], [-5.563, 11.356, 6.581], [0.04, 4.416, 6.581], [-2.838, 7.888, 6.579], [-8.44, 7.888, 6.579], [2.764, 7.888, 6.579], [-1.79, 9.931, 7.358], [-7.392, 9.931, 7.358], [-1.79, 2.991, 7.358], [-6.612, 6.46, 7.358], [4.593, 6.46, 7.358], [-1.009, 6.46, 7.358], [-3.863, 11.59, 8.529], [1.74, 4.65, 8.529], [-3.863, 4.65, 8.529], [-4.541, 8.12, 8.53], [-10.143, 8.12, 8.53], [1.061, 8.12, 8.53], [-8.436, 6.689, 9.333], [2.769, 6.689, 9.333], [-2.833, 6.689, 9.333], [-5.57, 10.158, 9.333], [0.032, 3.218, 9.333], [0.032, 10.158, 9.333], [-5.63, 6.134, 9.604], [-5.638, 13.064, 9.627], [-0.036, 6.124, 9.617], [-2.763, 9.596, 9.62], [-8.368, 9.601, 9.63], [-2.763, 2.666, 9.617], [-7.356, 4.704, 10.445], [-7.352, 11.637, 10.503], [-1.767, 4.7, 10.495], [-1.038, 8.167, 10.47], [-6.634, 8.172, 10.476], [-1.042, 1.23, 10.475], [-9.396, 6.409, 11.614], [1.827, 6.416, 11.623], [-3.777, 6.408, 11.624], [-4.611, 9.872, 11.617], [1.023, 2.934, 11.603], [-4.596, 2.944, 11.609], [-2.757, 8.464, 12.405], [-8.356, 8.472, 12.392], [2.847, 8.486, 12.388], [-5.62, 11.931, 12.456], [-0.006, 4.99, 12.377], [-5.63, 5.005, 12.364], [0.027, 7.854, 12.58], [-5.584, 7.832, 12.592], [0.024, 0.903, 12.583], [-2.816, 11.302, 12.548], [2.82, 4.389, 12.652], [-2.806, 4.388, 12.652], [-7.42, 6.43, 13.496], [3.77, 6.492, 13.529], [-1.758, 6.46, 13.52], [-0.998, 9.938, 13.488], [-6.573, 9.898, 13.541], [-0.954, 2.981, 13.508], [-3.021, 8.121, 15.364], [-0.977, 10.299, 16.085], [-4.083, 10.893, 15.088], [-7.224, 11.095, 16.072], [0.834, 12.544, 15.022], [-2.223, 13.097, 16.106], [-5.239, 13.545, 15.306], [-8.137, 14.023, 16.074], [-10.996, 14.481, 15.54], [-0.216, 15.325, 15.798], [-3.426, 15.787, 15.141], [-6.183, 16.383, 16.086], [-9.097, 16.676, 15.041], [-4.446, 18.667, 15.046], [-7.483, 19.205, 16.092], [-0.806, 8.736, 18.572], [1.19, 11.152, 17.885], [-1.944, 11.522, 18.665], [-4.859, 12.031, 18.003], [2.87, 13.445, 18.701], [-0.062, 13.828, 18.512], [-3.097, 14.348, 18.683], [-6.037, 14.739, 18.555], [-9.088, 15.33, 18.617], [-3.788, 9.252, 18.097], [-1.114, 16.609, 18.685], [-4.094, 17.087, 18.114], [-7.158, 17.584, 18.688], [-7.919, 12.448, 18.673], [-5.251, 19.869, 18.275], [-2.456, 8.132, 21.26], [-0.589, 10.445, 21.26], [-3.576, 10.908, 21.26], [-6.564, 11.37, 21.26], [1.279, 12.758, 21.26], [-1.709, 13.221, 21.26], [-4.697, 13.684, 21.26], [-7.685, 14.146, 21.26], [-10.673, 14.609, 21.26], [0.158, 15.534, 21.26], [-2.83, 15.997, 21.26], [-5.817, 16.46, 21.26], [-8.805, 16.922, 21.26], [-3.95, 18.773, 21.26], [-6.938, 19.236, 21.26], [-0.838, 8.749, 24.045], [1.03, 11.062, 24.045], [-1.958, 11.525, 24.045], [-4.946, 11.987, 24.045], [2.897, 13.375, 24.045], [-0.091, 13.838, 24.045], [-3.078, 14.301, 24.045], [-6.066, 14.763, 24.045], [-9.054, 15.226, 24.045], [-3.826, 9.211, 24.045], [-1.211, 16.614, 24.045], [-4.199, 17.077, 24.045], [-7.187, 17.539, 24.045], [-7.934, 12.45, 24.045], [-5.319, 19.853, 24.045]]}, "work_of_adhesion_is_capped": "The calculated work to part is larger than the metal's own work of cohesion, so the work of adhesion is the latter. The work to part is the interface's, and a margin of under about 0.1 J/m² doesn't settle which would break first.", "run_times": ["search of a film's placings with PET-MAD (132 atoms): 138 s on 16 vCPUs (AMD EPYC).", "r²SCAN+rVV10 relaxation of a slab, 5 runs (60 to 132 atoms): 60 to 771 s each on 16 vCPUs (AMD EPYC, Intel Xeon)."]}